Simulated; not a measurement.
{"series": "A molecule breaks one of a surface atom's bonds (the etchant: H₂O; the proton's relay: NH₃; the surface: Si(110), with one H on each top Si atom; the site: 1; the atom's end groups: (OH); the atom's bonds to the solid: 3; the kind of bond: one to the solid)", "what_changes": "the bond", "about": "These values are gathered from the members' own records, and the series may have further members that aren't given here. A pair of members is compared in the methods that have both. The methods disagree on it if two put it in opposite orders, each by more than any stated margin, and it's otherwise too close to tell if one is within that margin. Signs are counted likewise. A percentage is null where the mean size is within the margin. Agreement between methods doesn't show that they're right.", "quantities": [{"quantity": "the adsorption energy, in eV", "methods_and_checks": ["Plane-wave PAW DFT on slabs in VASP 6.6.1, with no zero-point terms. A learned potential proposed the structures, r²SCAN+rVV10 converged them, and any other method is a single point on those. Where 17 saddles from the same search were set against experiments, mostly for small molecules on silicon and metals, r²SCAN+rVV10's energy from the gas was off by 0.38 eV on average (70% of their mean size), and too low in 16. Against seven measured activation energies of eliminations from silanes, halodisilanes and germanes in the gas, r²SCAN+rVV10 with zero-point terms was off by 0.18 eV on average (8%), and missed our mark on the changes between like reactions (0.28 eV off, or about 100% of their mean size). On those molecules ωB97M-V (7%) and CCSD(T) (5%) met our marks. The highest step of one atom's removal didn't predict the measured activation energies of eight whole etches of Si and SiO₂, and missed our mark. Three of those, all by halogens or their atoms, had a stage for which no path to a stable product was found, and the other five were off by 0.8 eV on average (about 80%). These checks, and any counts of repeated searches, are from calculations in our DFT code, another code. The quickest 26 of 28 steps that were searched afresh in both codes had the same sort of outcome, though in one a search found only a part of the path. Their r²SCAN+rVV10 barriers and other energies differed by a mean 0.018 eV (under 2%), and by at most 0.05 eV but for two reaction energies (0.13 and 0.28 eV), whose searches probably found different products. The other 2 weren't compared. RPBE has no dispersion term, so can put a state that dispersion binds, as it does a large adsorbed molecule, far too high. The methods' agreement is therefore also counted without it. A value “on a cluster” is a hybrid's on the slab, corrected to the named method on a cluster that is cut from it, and so isn't independent of that hybrid's."], "members": [{"member": "to *Si (a back bond)", "note": "Its own record lists a doubt. Its path starts with one bond already parted, for which no saddle was located.", "r²SCAN+rVV10": -0.94, "CCSD(T) on a cluster": -0.79, "HSE06-D3(BJ)": -0.88, "rev-vdW-DF2": -0.89, "RPBE": -0.39, "ωB97M-V on a cluster": -0.81}, {"member": "to *SiH (a chain bond)", "r²SCAN+rVV10": -0.96, "CCSD(T) on a cluster": -0.81, "HSE06-D3(BJ)": -0.92, "rev-vdW-DF2": -0.92, "RPBE": -0.43, "ωB97M-V on a cluster": -0.84}], "agreement": {"margin": 0.03, "all methods but CCSD(T) on a cluster and RPBE and ωB97M-V on a cluster": {"on_each_member's_sign": {"agree": 2, "disagree": 0}, "on_each_pair's_order": {"agree": 0, "disagree": 0, "too_close_to_tell": 1}}, "all methods": {"on_each_member's_sign": {"agree": 2, "disagree": 0}, "on_each_pair's_order": {"agree": 0, "disagree": 0, "too_close_to_tell": 1}}, "HSE06-D3(BJ) against r²SCAN+rVV10": {"on_each_member's_sign": {"agree": 2, "disagree": 0}, "on_each_pair's_order": {"agree": 0, "disagree": 0, "too_close_to_tell": 1}, "mean_difference": 0.05, "mean_absolute_difference_as_percent_of_the_mean_size": 5.3, "mean_absolute_difference_in_changes_between_members_as_percent_of_their_mean_size": null}, "rev-vdW-DF2 against r²SCAN+rVV10": {"on_each_member's_sign": {"agree": 2, "disagree": 0}, "on_each_pair's_order": {"agree": 0, "disagree": 0, "too_close_to_tell": 1}, "mean_difference": 0.045, "mean_absolute_difference_as_percent_of_the_mean_size": 4.7, "mean_absolute_difference_in_changes_between_members_as_percent_of_their_mean_size": null}, "CCSD(T) on a cluster against r²SCAN+rVV10": {"on_each_member's_sign": {"agree": 2, "disagree": 0}, "on_each_pair's_order": {"agree": 0, "disagree": 0, "too_close_to_tell": 1}, "mean_difference": 0.15, "mean_absolute_difference_as_percent_of_the_mean_size": 15.8, "mean_absolute_difference_in_changes_between_members_as_percent_of_their_mean_size": null}, "RPBE against r²SCAN+rVV10": {"on_each_member's_sign": {"agree": 2, "disagree": 0}, "on_each_pair's_order": {"agree": 0, "disagree": 0, "too_close_to_tell": 1}, "mean_difference": 0.54, "mean_absolute_difference_as_percent_of_the_mean_size": 56.8, "mean_absolute_difference_in_changes_between_members_as_percent_of_their_mean_size": null}, "ωB97M-V on a cluster against r²SCAN+rVV10": {"on_each_member's_sign": {"agree": 2, "disagree": 0}, "on_each_pair's_order": {"agree": 0, "disagree": 0, "too_close_to_tell": 1}, "mean_difference": 0.125, "mean_absolute_difference_as_percent_of_the_mean_size": 13.2, "mean_absolute_difference_in_changes_between_members_as_percent_of_their_mean_size": null}}}, {"quantity": "the reaction energy, in eV", "methods_and_checks": ["Plane-wave PAW DFT on slabs in VASP 6.6.1, with no zero-point terms. A learned potential proposed the structures, r²SCAN+rVV10 converged them, and any other method is a single point on those. Where 17 saddles from the same search were set against experiments, mostly for small molecules on silicon and metals, r²SCAN+rVV10's energy from the gas was off by 0.38 eV on average (70% of their mean size), and too low in 16. Against seven measured activation energies of eliminations from silanes, halodisilanes and germanes in the gas, r²SCAN+rVV10 with zero-point terms was off by 0.18 eV on average (8%), and missed our mark on the changes between like reactions (0.28 eV off, or about 100% of their mean size). On those molecules ωB97M-V (7%) and CCSD(T) (5%) met our marks. The highest step of one atom's removal didn't predict the measured activation energies of eight whole etches of Si and SiO₂, and missed our mark. Three of those, all by halogens or their atoms, had a stage for which no path to a stable product was found, and the other five were off by 0.8 eV on average (about 80%). These checks, and any counts of repeated searches, are from calculations in our DFT code, another code. The quickest 26 of 28 steps that were searched afresh in both codes had the same sort of outcome, though in one a search found only a part of the path. Their r²SCAN+rVV10 barriers and other energies differed by a mean 0.018 eV (under 2%), and by at most 0.05 eV but for two reaction energies (0.13 and 0.28 eV), whose searches probably found different products. The other 2 weren't compared. RPBE has no dispersion term, so can put a state that dispersion binds, as it does a large adsorbed molecule, far too high. The methods' agreement is therefore also counted without it. A value “on a cluster” is a hybrid's on the slab, corrected to the named method on a cluster that is cut from it, and so isn't independent of that hybrid's."], "members": [{"member": "to *Si (a back bond)", "note": "Its own record lists a doubt.", "r²SCAN+rVV10": -0.53, "CCSD(T) on a cluster": -0.46, "HSE06-D3(BJ)": -0.33, "rev-vdW-DF2": -0.44, "RPBE": -0.15, "ωB97M-V on a cluster": -0.54}, {"member": "to *SiH (a chain bond)", "note": "It's to the lowest product found. The path's own is +0.22 eV in r²SCAN+rVV10.", "r²SCAN+rVV10": 0.1, "HSE06-D3(BJ)": 0.23, "rev-vdW-DF2": 0.21, "RPBE": 0.83}], "agreement": {"margin": 0.03, "all methods but CCSD(T) on a cluster and RPBE and ωB97M-V on a cluster": {"on_each_member's_sign": {"agree": 2, "disagree": 0}, "on_each_pair's_order": {"agree": 1, "disagree": 0}}, "all methods": {"on_each_member's_sign": {"agree": 2, "disagree": 0}, "on_each_pair's_order": {"agree": 1, "disagree": 0}}, "HSE06-D3(BJ) against r²SCAN+rVV10": {"on_each_member's_sign": {"agree": 2, "disagree": 0}, "on_each_pair's_order": {"agree": 1, "disagree": 0}, "mean_difference": 0.165, "mean_absolute_difference_as_percent_of_the_mean_size": 52.4, "mean_absolute_difference_in_changes_between_members_as_percent_of_their_mean_size": 11.1}, "rev-vdW-DF2 against r²SCAN+rVV10": {"on_each_member's_sign": {"agree": 2, "disagree": 0}, "on_each_pair's_order": {"agree": 1, "disagree": 0}, "mean_difference": 0.1, "mean_absolute_difference_as_percent_of_the_mean_size": 31.7, "mean_absolute_difference_in_changes_between_members_as_percent_of_their_mean_size": 3.2}, "RPBE against r²SCAN+rVV10": {"on_each_member's_sign": {"agree": 2, "disagree": 0}, "on_each_pair's_order": {"agree": 1, "disagree": 0}, "mean_difference": 0.555, "mean_absolute_difference_as_percent_of_the_mean_size": 176.2, "mean_absolute_difference_in_changes_between_members_as_percent_of_their_mean_size": 55.6}}}]}